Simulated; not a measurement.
{"formula": "CuTa2F12", "space_group": "P-1", "property": "dielectric response", "method": {"name": "r²SCAN+rVV10 finite displacements for the vibrations and the Born charges, by forces and Berry phases, and HSE06 perturbation theory for the electronic permittivity, at 0 K, in its magnetic order", "program": "dft", "known_error": "In our tests of this method on magnetic insulators in which HSE06 gave a value, most of them with a U, the electronic permittivity was typically 5% from the measured one (12 crystals, whose mean errors reached 10%), and the static one typically 7% (15, many measured at room temperature, whose mean errors reached 21%), but no tested crystal was made of layers or chains."}, "notes": ["Perturbation theory here doesn't take r²SCAN with spin, so the electronic permittivity is HSE06's, on the same structure.", "The indices and the reflectance, at normal incidence, hold well below the gap and above the vibrations, and the polarisability is by Clausius and Mossotti's relation. A single permittivity is a mean over directions, and the single index and the reflectance follow from the mean electronic permittivity. The principal indices are listed lowest first, and the birefringence is their spread.", "Tensors have x along a and y in the plane of a and b, and a Born tensor is that of the atom at its site's listed position, with a row for each direction of the field. An element's sites are numbered in the structure's order.", "The listed frequencies are harmonic, at Γ and transverse, with each degenerate set given once. Stability away from Γ wasn't calculated.", "The values leave out spin–orbit coupling.", "The remaining notes are on the crystal's structure and ground state.", "Without a U, the gap in r²SCAN+rVV10 of a compound with moments on an open d shell can be several times too narrow.", "r²SCAN+rVV10 can choose the wrong magnetic order, or give one to a crystal that really has none."], "caution": "Some of these results are doubtful; see the notes after them.", "structure": {"cell": {"a": 4.951, "b": 5.317, "c": 8.668, "alpha": 75.48, "beta": 87.96, "gamma": 62.98}, "sites": [["Cu", "1a", 0, 0, 0], ["Ta", "2i", 0.2236, 0.5142, 0.728], ["F", "2i", 0.1943, 0.2554, 0.2778], ["F", "2i", 0.1874, 0.2486, 0.9313], ["F", "2i", 0.1938, 0.2623, 0.6244], ["F", "2i", 0.2497, 0.7437, 0.8729], ["F", "2i", 0.29, 0.7452, 0.5494], ["F", "2i", 0.3496, 0.7205, 0.2055]], "relaxed_in": "r²SCAN+rVV10", "starting_structure": "a guess, made by putting other elements into another crystal's structure, and relaxing or resizing it with learned potentials"}, "values": {"static_permittivity": 5.56, "electronic_permittivity": 2.27, "ionic_permittivity": 3.29, "refractive_index": 1.51, "principal_refractive_indices": [1.493, 1.513, 1.514], "birefringence": 0.022, "reflectance_below_the_gap": 0.041, "electronic_polarisability_Å3_per_formula_unit": 13.9, "static_permittivity_tensor": [[5.48, 0.44, -0.14], [0.44, 5.7, -0.06], [-0.14, -0.06, 5.49]], "electronic_permittivity_tensor": [[2.28, 0.01, -0.03], [0.01, 2.28, 0.02], [-0.03, 0.02, 2.25]], "born_charges_e": [{"site": "Cu", "mean": 2.33, "tensor": [[2.21, 0.18, 0.12], [0.08, 2.61, 0.01], [-0.39, 0.02, 2.16]]}, {"site": "Ta", "mean": 5.26, "tensor": [[5.31, -0.02, -0.34], [0.15, 5.19, 0.05], [0.15, 0.1, 5.29]]}, {"site": "F1", "mean": -0.96, "tensor": [[-1.37, 0.56, 0.03], [0.55, -0.97, -0.03], [-0.1, 0.05, -0.54]]}, {"site": "F2", "mean": -1.16, "tensor": [[-1.14, -0.49, 0.67], [-0.47, -0.96, 0.58], [0.56, 0.5, -1.4]]}, {"site": "F3", "mean": -0.96, "tensor": [[-0.76, -0.4, -0.23], [-0.45, -1.22, -0.42], [-0.32, -0.51, -0.91]]}, {"site": "F4", "mean": -1.18, "tensor": [[-0.69, -0.21, -0.19], [-0.23, -1.67, -0.87], [-0.18, -0.78, -1.17]]}, {"site": "F5", "mean": -0.98, "tensor": [[-0.79, -0.2, 0.52], [-0.21, -0.68, 0.34], [0.5, 0.35, -1.47]]}, {"site": "F6", "mean": -1.18, "tensor": [[-1.66, 0.67, -0.51], [0.62, -0.99, 0.35], [-0.41, 0.27, -0.88]]}], "infrared_active_frequencies_cm-1": [92, 99, 113, 140, 155, 160, 179, 188, 199, 206, 247, 265, 282, 349, 351, 505, 528, 573, 662, 678, 732], "permittivity_that_each_adds": [0.06, 0.04, 0.13, 0.14, 0.26, 0.27, 0.44, 0.23, 0.32, 0.33, 0.03, 0.03, 0.02, 0.08, 0.04, 0.25, 0.23, 0.22, 0.07, 0.07, 0.01], "other_optical_frequencies_cm-1": [60, 63, 82, 112, 123, 132, 153, 169, 193, 209, 249, 255, 292, 310, 317, 405, 513, 628, 666, 682, 738], "highest_polar_longitudinal_frequency_cm-1": 746}, "ground_state": {"method": "r²SCAN+rVV10", "program": "dft", "energy_above_hull_meV_per_atom": 0, "magnetic_order": "ferromagnetic", "kind_of_order_is_decided_in_this_method": false}, "notes_on_the_results": {"notes": ["Light that passes straight through the layers has indices of 1.506 and 1.514, which differ by 0.007.", "For a field straight across the layers the static permittivity is 5.49. Of the 3.29 that the ions add to the mean permittivity, 0.44 comes from the vibration at 179 cm⁻¹ (kinetic energy 60% F, 24% Cu and 16% Ta), 0.33 from that at 206 cm⁻¹ (71% F and 22% Ta) and 0.32 from that at 199 cm⁻¹ (77% F and 13% Ta). The lowest vibration that adds 0.1 or more is at 113 cm⁻¹ (92% F), and adds 0.13. The polar vibrations' mean frequency, weighted by what each adds and taken over inverse squares, is 196 cm⁻¹. That leaves out those under 99 cm⁻¹, which together add only 0.06.", "The lowest optical vibration's kinetic energy is 55% Ta and 45% F, and the highest one's 95% F.", "Where the gap without exact exchange is narrow or closed, as it is here, HSE06's electronic permittivity can be far off.", "The structure's symmetry forbids piezoelectricity.", "For comparison, the crystal was relaxed again and calculated wholly in PBEsol, with a U of 7 eV on Cu, without dispersion forces. Its volume there is 17.1% larger. Its gap on the k-mesh is then 3.77 eV. That gives a mean electronic permittivity of 2.24 and a static one of 4.79, with the lowest vibration at 44 cm⁻¹. That relaxation, and any run in PBEsol with phonons or Berry phases, count in this record's times, but not in its values.", "The remaining notes are on the crystal's structure and ground state.", "The magnetic order is undecided, since the lowest states are too close to rank with confidence."]}, "run_times": {"this_property": ["r²SCAN+rVV10 finite-difference Γ-point phonons with their ground state (15 atoms, 126 k-points, spin-polarised): 7.2 min on 16 vCPUs (AMD EPYC).", "r²SCAN+rVV10 single point with Berry-phase polarisation, 46 runs (15 atoms, 280 k-points, spin-polarised): 21 to 48 s each on 16 vCPUs (AMD EPYC), summing to 26 min.", "HSE06 single point (15 atoms, 48 k-points, spin-polarised): 44 s on 16 vCPUs (AMD EPYC).", "HSE06 DFPT permittivity and Born charges with their ground state (15 atoms, 48 k-points, further k-points of its own for the field's response, spin-polarised): 5.0 min on 32 vCPUs (AMD EPYC).", "PBEsol+U single point, 4 runs (15 atoms, spin-polarised): from 10 s (24 k-points, light settings) to 19 s (60 k-points) on 4 vCPUs (AMD EPYC), summing to 55 s.", "PBEsol+U search for the lowest filling of the orbitals, 2 runs (15 atoms, spin-polarised, light settings): 6 s (12 k-points) and 33 s (18 k-points) on 4 vCPUs (AMD EPYC).", "PBEsol+U relaxation, 3 runs (15 atoms, spin-polarised): from 10 s (48 k-points, 2 steps) to 29 s (60 k-points, 12 steps) on 16 vCPUs (AMD EPYC), summing to 58 s.", "PBEsol+U single point with band energies, 2 runs (15 atoms, 168 k-points, spin-polarised): 14 s (bands at 23 k-points) and 24 s (bands at 133 k-points) on 16 vCPUs (AMD EPYC).", "PBEsol+U DFPT Γ-point phonons, permittivity and Born charges with their ground state (15 atoms, 48 k-points, further k-points of its own for the field's response, spin-polarised): 92 s on 16 vCPUs (AMD EPYC).", "Together these used 13 vCPU-hours."]}}